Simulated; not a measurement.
{"formula": "Sr3AuSn3", "space_group": "C2/m", "property": "Mössbauer parameters", "of": {"nucleus": "197Au"}, "method": {"name": "r²SCAN", "program": "dft", "known_error": "Those of linear gold(I) were 11 to 38% too small, and those of square-planar gold(III) up to 1.9 mm/s off, most of all where the measured one is near zero."}, "notes": ["Spin–orbit coupling is left out, which can move the gradients at and beside Au and Sn. In our tests it moved some heavy elements' by next to nothing, and Bi's in Bi₂Se₃ by over half.", "The line was fitted to shifts from −1.47 to +2.45 mm/s, so one outside that range may be further off."], "structure": {"cell": {"a": 11.806, "b": 4.917, "c": 16.062, "beta": 110.65}, "sites": [["Sr", "4i", 0.0453, 0, 0.3858], ["Sr", "4i", 0.0975, 0, 0.9203], ["Sr", "4i", 0.2477, 0, 0.2343], ["Au", "4i", 0.2437, 0, 0.611], ["Sn", "4i", 0.3652, 0, 0.4614], ["Sn", "4i", 0.3867, 0, 0.9232], ["Sn", "4i", 0.4591, 0, 0.7655]], "relaxed_in": "r²SCAN", "starting_structure": "a calculated one from the Alexandria database"}, "values": {"sites": {"Au": {"isomer_shift_mm_per_s": null, "quadrupole_splitting_mm_per_s": 2.21, "Vzz_1e21_V_per_m2": 20.7, "asymmetry": 0.19, "Vzz_axis": "at 90° to its shortest bond (to Sn)"}}}, "ground_state": {"method": "r²SCAN", "program": "dft", "energy_above_hull_meV_per_atom": 12, "magnetic_order": "none"}, "notes_on_the_results": {"notes": ["The parameters are for atoms at rest. Velocities are for the γ ray of 77.3 keV. The splitting has the sign of eQVzz, for the ground level's tabulated quadrupole moment Q of +547 mb (Stone, IAEA, INDC(NDS)-0833, 2021).", "At Au the isomer shift comes out as +2.96 mm/s.", "By Löwdin's projections in the DFT code, Au's d orbitals hold 9.65 electrons, and dxy + dx²−y² − (dxz + dyz)/2 − dz² is −0.03, with z along the axis of Vzz. These counts move charge from anions to cations, so they compare only between sites with like neighbours, and to about 0.03 electron. A positive imbalance makes Vzz more positive, but uneven p orbitals, which aren't counted, often outweigh it.", "The isomer shift is against a source in Pt, from the density at the nucleus by a straight line that is fitted to the measured shifts of 12 sites. It misses those by nearly a fifth of their range, so the shift isn't given as a value."]}, "run_times": {"this_property": ["r²SCAN single point with electric field gradients (14 atoms, 432 k-points): 34 s on 16 vCPUs (Intel Xeon).", "r²SCAN single point with electric field gradients on a coarser k-mesh as a check (14 atoms, 225 k-points): 3.0 min on 4 vCPUs (Intel Xeon).", "r²SCAN single point (14 atoms, 225 k-points): 28 s on 16 vCPUs (AMD EPYC).", "Together these used 29 vCPU-minutes."]}}